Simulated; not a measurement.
{"formula": "Ca3EuZr4O12", "space_group": "Pm", "property": "Mössbauer parameters", "of": {"nucleus": "151Eu"}, "method": {"name": "r²SCAN", "program": "dft", "known_error": "In our tests its isomer shifts missed 26 measured ones by 1.3 mm/s on average, of a range of 14."}, "notes": ["The parameters are for atoms at rest. Velocities are for the γ ray of 21.54 keV. The coupling is eQVzz, for the ground level's tabulated quadrupole moment Q of +903 mb (Stone, IAEA, INDC(NDS)-0833, 2021).", "The isomer shift is against EuF₃, from the density at the nucleus by a straight line that is fitted to the measured shifts of 26 sites. It spreads the shifts of Eu(II) about half as widely again as they are measured. For Eu(III) it has held only in oxides and a fluoride. Beside Cl and Br, r²SCAN left that ion partly divalent, and its shift 4 mm/s too low. We haven't compared this nucleus's calculated couplings with measured ones.", "Spin–orbit coupling is left out, which can move the gradients at and beside Eu. In our tests it moved some heavy elements' by next to nothing, and Bi's in Bi₂Se₃ by over half.", "The gradients are those of the magnetic state, whose order, uneven filling of the orbitals or slight distortion can give a site a gradient or an asymmetry that the structure's symmetry forbids.", "The remaining notes are on the crystal's structure and ground state.", "r²SCAN can make the volume of a compound of divalent Eu 5% too small.", "r²SCAN puts europium's filled 4f states too high, so the real gap may be much wider than r²SCAN's.", "r²SCAN can choose the wrong magnetic order, or give one to a crystal that really has none."], "caution": "The crystal's structure or ground state is in some doubt; see the notes after the results.", "values": {"sites": {"Eu": {"isomer_shift_mm_per_s": -11.1, "quadrupole_coupling_mm_per_s": -12.81, "Vzz_1e21_V_per_m2": -10.2, "asymmetry": 0.08, "Vzz_axis": "at 55° to its shortest bond (to O)"}}}, "structure": {"cell": {"a": 5.62, "b": 8.052, "c": 5.791, "beta": 90.11}, "sites": [["Ca", "1a", 0, 0, 0], ["Ca", "1a", 0.4773, 0, 0.5069], ["Ca", "1b", 0.5039, 0.5, 0.6057], ["Eu", "1b", 0.9745, 0.5, 0.1028], ["Zr", "2c", 0.4874, 0.2474, 0.0544], ["Zr", "2c", 0.9884, 0.2483, 0.5528], ["O", "1a", 0.5964, 0, 0.0991], ["O", "1a", 0.8821, 0, 0.5916], ["O", "1b", 0.0949, 0.5, 0.529], ["O", "1b", 0.3976, 0.5, 0.0123], ["O", "2c", 0.1843, 0.1944, 0.2523], ["O", "2c", 0.2864, 0.1909, 0.7568], ["O", "2c", 0.685, 0.3058, 0.3537], ["O", "2c", 0.7836, 0.2985, 0.847]], "relaxed_in": "r²SCAN", "starting_structure": "a guess, made by putting other elements into another crystal's structure, and relaxing or resizing it with learned potentials"}, "ground_state": {"method": "r²SCAN", "program": "dft", "energy_above_hull_meV_per_atom": 3, "magnetic_order": "ferromagnetic", "kind_of_order_is_decided_in_this_method": false}, "notes_on_the_results": {"notes": ["No hyperfine field is given, since in our tests at Eu and Gd its contact part was 3 to 8 times the whole measured field.", "The remaining notes are on the crystal's structure and ground state.", "The magnetic order is undecided, since the lowest states are too close to rank with confidence."]}, "run_times": {"this_property": ["r²SCAN single point with electric field gradients (20 atoms, 160 k-points, spin-polarised): 1.8 min on 16 vCPUs (Intel Xeon)."]}}